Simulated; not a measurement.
{"formula": "Ta5NbPt2", "space_group": "P-4m2", "property": "electric field gradients and quadrupole couplings", "method": {"name": "r²SCAN", "program": "dft", "known_error": "These runs use's own PAW data, which differ from the ground state's."}, "notes": ["The gradients are for atoms at rest. Vzz is the tensor's principal value of largest size. A coupling is the size of eQVzz/h, for the isotope's tabulated quadrupole moment Q (Stone, IAEA, INDC(NDS)-0833, 2021). A site's number counts its element's sites in the structure's order.", "Spin–orbit coupling is left out, which can move the gradients at and beside Ta and Pt. In our tests it moved some heavy elements' by next to nothing, and Bi's in Bi₂Se₃ by over half.", "We haven't compared a gradient at Pt with measurement, so the known error doesn't cover it."], "caution": "Some of these results are doubtful; see the notes after them.", "structure": {"cell": {"a": 5.175, "c": 5.145}, "sites": [["Ta", "1a", 0, 0, 0], ["Ta", "4k", 0.2508, 0.5, 0.2532], ["Nb", "1d", 0, 0, 0.5], ["Pt", "2g", 0, 0.5, 0.7577]], "relaxed_in": "r²SCAN", "starting_structure": "a calculated one from the Open Quantum Materials Database"}, "values": {"sites": {"Ta1": {"Vzz_1e21_V_per_m2": 11.9, "asymmetry": 0.0, "isotope": "181Ta", "quadrupole_coupling_size_MHz": 909, "highest_NQR_line_MHz": 195}, "Ta2": {"Vzz_1e21_V_per_m2": 9.16, "asymmetry": 0.35, "isotope": "181Ta", "quadrupole_coupling_size_MHz": 702, "highest_NQR_line_MHz": 149}, "Nb": {"Vzz_1e21_V_per_m2": 8.33, "asymmetry": 0.0, "isotope": "93Nb", "quadrupole_coupling_size_MHz": 64.5, "highest_NQR_line_MHz": 10.7}, "Pt": {"Vzz_1e21_V_per_m2": 1.67, "asymmetry": 0.74, "Vzz_axis": "at right angles to c"}}}, "ground_state": {"method": "r²SCAN", "program": "dft", "energy_above_hull_meV_per_atom": 0, "magnetic_order": "none"}, "notes_on_the_results": {"notes": ["By Löwdin's projections in the DFT code, Pt's d orbitals hold 8.72 electrons, and dxy + dx²−y² − (dxz + dyz)/2 − dz² is 0.00, with z along the axis of Vzz. These counts move charge from anions to cations, so they compare only between sites with like neighbours, and to about 0.03 electron. A positive imbalance makes Vzz more positive, but uneven p orbitals, which aren't counted, often outweigh it.", "The gradient at Pt is what is left of large parts that cancel.", "At Ta1, Ta2 and Nb, a coarser mesh of k-points may change the gradient by up to a quarter, or by 0.04 × 10²¹ V/m² where it is small."]}, "run_times": {"this_property": ["r²SCAN single point with electric field gradients (8 atoms, 2,662 k-points): 87 s on 4 vCPUs (Intel Xeon).", "r²SCAN single point with electric field gradients on a coarser k-mesh as a check (8 atoms, 1,296 k-points): 2.1 min on 4 vCPUs (Intel Xeon).", "r²SCAN single point (8 atoms, 640 k-points): 35 s on 4 vCPUs (AMD EPYC).", "Together these used 16 vCPU-minutes."]}}